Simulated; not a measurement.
{"formula": "Mg2NH", "space_group": "I4_1/amd", "property": "spin–orbit splittings at the band edges", "method": {"name": "r²SCAN with spin–orbit coupling", "program": "dft", "known_error": "In our tests on 11 semiconductors with no atom heavier than tellurium, r²SCAN's split-off energies were typically 5% under the measured ones (in Carrier and Wei, arXiv:cond-mat/0403409), while its gaps are usually too narrow, and its spin splittings have had only one test against measurement (Sakano et al., arXiv:1205.3005)."}, "notes": ["The bands, and so the gap, were made self-consistent with spin–orbit coupling, with no atom moved.", "The crystal has an inversion, which with time reversal keeps every level twofold, so no band's spins are split.", "Coordinates of k are in the reciprocal axes of the conventional cell.", "The remaining notes are on the crystal's structure and ground state.", "The gap in r²SCAN is typically 20 to 30% too narrow, by our tests."], "caution": "The crystal's structure or ground state is in some doubt; see the notes after the results.", "structure": {"origin_choice": 2, "cell": {"a": 4.16, "c": 9.886}, "sites": [["Mg", "8e", 0, 0.25, 0.0908], ["N", "4a", 0, 0.75, 0.125], ["H", "4b", 0, 0.25, 0.375]], "relaxed_in": "r²SCAN", "starting_structure": "a guess, made by putting other elements into another crystal's structure, and relaxing or resizing it with learned potentials"}, "values": {"r²SCAN_gap_without_the_coupling_eV": 3.19, "r²SCAN_gap_with_the_coupling_eV": 3.19, "valence_top_at": "near k = (0.21, 0.19, 0.01)", "conduction_bottom_at": "near k = (0.52, 0, 0.01)", "valence_spin_splitting_meV": 0, "valence_spin_splitting_coefficient_α_eV_Å": 0, "conduction_spin_splitting_meV": 0, "conduction_spin_splitting_coefficient_α_eV_Å": 0}, "ground_state": {"method": "r²SCAN", "program": "dft", "energy_above_hull_meV_per_atom": 0, "magnetic_order": "none"}, "notes_on_the_results": {"notes": ["Without the coupling, neither edge is a threefold level that lies clear of the other bands, so no split-off energy is given.", "The remaining notes are on the crystal's structure and ground state.", "Learned potentials relaxed some other structures of this formula and put them higher, and DFT didn't calculate them, so one may still be lower."]}, "run_times": {"this_property": ["r²SCAN+SOC single point with band energies (8 atoms, 128 k-points, with a search for the band edges over many further k-points): 5 s on 16 vCPUs (AMD EPYC)."]}}